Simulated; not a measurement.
{"property": "how strain changes a hop's barrier", "host": "SiGe ordered as zinc blende", "formula": "SiGe", "defect": "an interstitial Hf", "symbol": "Hf_i", "method": "Plane-wave PAW DFT, in a supercell of 256 sites with one k-point away from Γ, Gaussian smearing of 0.01 eV and no symmetry, at 0 K and without vibrations, dispersion or spin–orbit coupling. The starts are the lowest form and the highest saddle of the lowest path for long-range travel that a search with elastic bands had found in r²SCAN, without strain and with an older build. r²SCAN relaxed the atoms to 0.005 eV/Å without strain, and to 0.01 at each strain of the series. The saddle, to twice those forces, came from a minimum-mode search that tested its curvature and order once but not its ends, and was mostly followed by relaxations across that mode and our own Newton steps along it. HSE06 and PBEsol each moved the atoms again, without strain. Each method has its own lattice and elastic constants, and its cutoff's middle is 450 eV in r²SCAN, 390 eV in HSE06 and 390 eV in PBEsol. Each relaxed cell was searched for lower electronic states, with an open shell's net spin held. A strained one starts from the unstrained structure and magnetic order, so another form may come lower under strain. Dipoles come from the stress less the perfect supercell's, averaged over the defect's own symmetry.", "known_error": "This kind missed its check against measurements. The main methods missed five measured migration volumes, all small, by 93% of their mean size on average. Only one was in a host with a gap, germanium, where r²SCAN has the right sign but over twice the size. No saddle's anisotropy was checked. A migration volume can depend on the supercell's size, mostly in oxides and Ge. In r²SCAN a larger supercell changed 13 of 77 migration volumes by over 10% and 0.5 Å³, with a median of 19% among those. Ten of them were among the 32 in oxides, and two among the five in Ge.", "definitions": "Strain and stress are positive in tension. The conventional cell's a lies along x and its b in the plane of x and y, and tensors are listed as xx, yy, zz, yz, xz and xy. The elastic dipole is minus the formation energy's slope in the strain, with the atoms' chemical potentials fixed. The relaxation volume is that energy's slope in the pressure, where 1 Å³ is 6.24 meV/GPa. It's the crystal's change of volume at a fixed number of sites. An atom's listed neighbours are only its nearest, and may leave out bonds that are over about a tenth longer. The barrier is the saddle's energy over the lowest form's, which needn't lie beside it, and leaves out the defect's formation. The migration dipole is the saddle's less the mean over the lowest form's orientations, and a positive migration volume means that pressure raises the barrier. Under biaxial strain the crystal is a film on the named plane with a free face, and under uniaxial stress a bar along the named direction with free sides, both by linear elasticity. Slopes are for the printed orientation under each equivalent plane or direction. The series takes at each sign the one that lowers the energy most, as if the defect could turn, and does so for the form and the saddle separately, so it gives the easiest copy of this hop, which needn't be enough for long-range travel. The barrier's slopes hold only while a strain splits the lowest form's orientations by less than kT.", "notes": ["By the search, a change of spin on the way could lower the barrier.", "This charge needn't be the stable one at a given Fermi level."], "host_crystal": {"space_group": "F-43m", "a_b_c_Å": {"r²SCAN": [5.547, 5.547, 5.547], "HSE06": [5.551, 5.551, 5.551], "PBEsol": [5.54, 5.54, 5.54]}, "volume_per_atom_Å3": {"r²SCAN": 21.33, "HSE06": 21.38, "PBEsol": 21.25}, "bulk_modulus_GPa": {"r²SCAN": 84, "HSE06": 85, "PBEsol": 81}, "elastic_constants_in_r²SCAN_GPa": {"C11": 149, "C12": 52, "C44": 77}, "band_gap_eV": {"r²SCAN": 0.77, "HSE06": 1.1, "PBEsol": 0.46}, "gap_under_pressure_meV_per_GPa": {"r²SCAN": -17.5, "HSE06": -17.6, "PBEsol": -19.4}}, "lowest_form": {"charge": 0, "net_spin_μB": 2, "structure_in_r²SCAN": {"point_group_within_0.04_Å": "3m", "in_words": "One Hf lies between the sites, with 4 Si at 2.49 to 2.54 Å and 6 Ge at 2.85 to 2.90 Å. The largest moments, in μB, are 0.57 on Hf, 0.11 on Ge, 0.11 on Ge and 0.11 on Ge.", "nearest_atoms_Å": ["Hf 0.00 0.00 0.00", "Si -1.44 -1.44 1.44", "Si 1.45 -1.50 -1.45", "Si -1.50 1.45 -1.45", "Si 1.45 1.45 1.50", "Ge 2.85 0.01 -0.01", "Ge 0.01 2.85 -0.01", "Ge 0.01 0.01 -2.85", "Ge 0.03 -2.90 -0.03", "Ge -2.90 0.03 -0.03", "Ge 0.03 0.03 2.90"]}, "Bader_charges_and_volumes_in_r²SCAN": "Hf +1.19 e and 15.4 Å³; the perfect host's Ge -0.35 e and 23.4 Å³; the perfect host's Si +0.35 e and 19.2 Å³", "elastic_dipole_eV": {"r²SCAN": [7.8, 7.8, 7.8, 0.4, 0.4, -0.4], "HSE06": [7.7, 7.7, 7.7, 0.4, 0.4, -0.4], "PBEsol": [6.6, 6.6, 6.6, 0.2, 0.2, -0.2]}, "relaxation_volume_Å3": {"r²SCAN": 14.9, "HSE06": 14.4, "PBEsol": 13.1}}, "saddle": {"charge": 0, "net_spin_μB": 2, "structure_in_r²SCAN": {"point_group_within_0.04_Å": "m", "in_words": "One Hf lies between the sites, with 3 Si at 2.54 to 2.62 Å and 3 Ge at 2.57 to 2.67 Å. The host's other largest moves are Ge by 0.37 Å, Ge by 0.34 Å, Ge by 0.34 Å and Si by 0.33 Å. The largest moments, in μB, are 0.73 on Hf.", "nearest_atoms_Å": ["Hf 0.00 0.00 0.00", "Si 0.62 -0.94 -2.28", "Si -2.28 -0.94 0.62", "Ge 2.33 0.90 -0.61", "Ge -0.61 0.90 2.33", "Si 0.82 2.35 0.82", "Ge -0.82 -2.41 -0.82"]}, "Bader_charges_and_volumes_in_r²SCAN": "Hf +1.19 e and 16.5 Å³", "elastic_dipole_eV": {"r²SCAN": [13.8, 16.3, 13.8, 5.9, 1.6, 5.9], "HSE06": [13.6, 16.6, 13.6, 5.7, 1.7, 5.7], "PBEsol": [12.1, 14.7, 12.1, 5.2, 0.3, 5.2]}, "relaxation_volume_Å3": {"r²SCAN": 27.8, "HSE06": 27.5, "PBEsol": 25.7}}, "hop": {"largest_moves_between_its_ends": "Hf by (1.4, -1.4, 1.4) Å", "barrier_eV": {"r²SCAN": 1.88, "HSE06": 1.91, "PBEsol": 1.92}, "migration_dipole_eV": {"r²SCAN": [6.0, 8.5, 6.0, 5.9, 1.6, 5.9], "HSE06": [6.0, 9.0, 6.0, 5.7, 1.7, 5.7], "PBEsol": [5.5, 8.1, 5.5, 5.2, 0.3, 5.2]}, "migration_volume_Å3": {"r²SCAN": 12.9, "HSE06": 13.1, "PBEsol": 12.6}, "slopes_of_the_barrier": {"meV_per_%_of_biaxial_strain": {"(0 0 1), (1 0 0)": {"r²SCAN": -103, "HSE06": -107, "PBEsol": -94}, "(0 1 0)": {"r²SCAN": -61, "HSE06": -56, "PBEsol": -48}}, "meV_per_%_of_strain_under_uniaxial_stress": {"[1 1 0], [0 1 1]": {"r²SCAN": -110, "HSE06": -111, "PBEsol": -99}, "[1 -1 0], [0 1 -1]": {"r²SCAN": 11, "HSE06": 8, "PBEsol": 8}, "[1 0 -1]": {"r²SCAN": -13, "HSE06": -9, "PBEsol": -20}, "[1 0 1]": {"r²SCAN": -45, "HSE06": -44, "PBEsol": -27}}}, "classical_rates_with_an_assumed_prefactor_of_1e13_per_s": {"at_400_°C": {"log10_of_hops_per_s": {"r²SCAN": -1.0, "HSE06": -1.3, "PBEsol": -1.3}, "factor_at_1_GPa_of_pressure": {"r²SCAN": 0.25, "HSE06": 0.24, "PBEsol": 0.26}, "range_of_the_methods_in_decades": 0.3}, "at_1000_°C": {"log10_of_hops_per_s": {"r²SCAN": 5.6, "HSE06": 5.4, "PBEsol": 5.4}, "factor_at_1_GPa_of_pressure": {"r²SCAN": 0.48, "HSE06": 0.48, "PBEsol": 0.49}, "range_of_the_methods_in_decades": 0.2}}}, "agreement_of_the_methods": "Each of the defect's volumes and slopes has 3 methods. Of the 9 that aren't close to zero, they agree on every sign, and their range is a median 12% of the largest size. With r²SCAN in a supercell of 512 sites with its own shape and k-point, the migration volume is 12.6 Å³ against 12.9, which differs by 2% of the host's volume per atom. Its dipole's components change by up to 0.5 eV and its principal values by 0.6, of at most 16.3. The barrier there is 1.87 eV against 1.88, a change of 0.2%.", "series_in_r²SCAN": {"hydrostatic_pressure": {"volume_change_%": [-1.5, 0.0, 1.5], "pressure_GPa": [1.31, 0.0, -1.22], "lowest_form": {"change_in_formation_energy_meV": [120, 0, -115], "mean_distance_from_Hf_to_its_4_nearest_Si_Å": [2.52, 2.529, 2.536]}, "saddle": {"change_in_formation_energy_meV": [222, 0, -217], "mean_distance_from_Hf_to_its_3_nearest_Si_Å": [2.559, 2.568, 2.577]}, "barrier_eV": [1.978, 1.876, 1.774]}, "biaxial_strain_on_(0 0 1)_unless_another_is_named": {"strain_%": [-2.0, -1.0, 0.0, 1.0, 2.0], "stress_GPa": [-3.53, -1.7, 0.0, 1.59, 3.07], "volume_change_per_unit_strain": 1.3, "lowest_form": {"change_in_formation_energy_meV": [160, 83, 0, -123, -271], "mean_distance_from_Hf_to_its_4_nearest_Si_Å": [2.515, 2.521, 2.529, 2.535, 2.542]}, "saddle": {"plane": ["(0 1 0)", "(0 1 0)", null, "(0 0 1)", "(0 0 1)"], "change_in_formation_energy_meV": [257, 145, 0, -225, -482], "mean_distance_from_Hf_to_its_3_nearest_Si_Å": [2.558, 2.563, 2.568, 2.576, 2.583]}, "barrier_eV": [1.972, 1.937, 1.876, 1.774, 1.666]}, "uniaxial_stress_along_[1 1 0]_unless_another_is_named": {"strain_%": [-1.0, 0.0, 1.0], "stress_GPa": [-1.63, 0.0, 1.55], "volume_change_per_unit_strain": 0.63, "lowest_form": {"direction": ["[1 1 0]", null, "[1 -1 0]"], "change_in_formation_energy_meV": [34, 0, -65], "mean_distance_from_Hf_to_its_4_nearest_Si_Å": [2.526, 2.529, 2.532]}, "saddle": {"direction": ["[1 -1 0]", null, "[1 1 0]"], "change_in_formation_energy_meV": [23, 0, -164], "mean_distance_from_Hf_to_its_3_nearest_Si_Å": [2.567, 2.568, 2.577]}, "barrier_eV": [1.865, 1.876, 1.777]}}, "run_times": ["r²SCAN relaxation and search for lower states of the perfect supercell, in the DFT code, 2 runs (256 to 512 atoms): 131 to 1,737 s each on 32 vCPUs (AMD EPYC, AMD EPYC 9755).", "r²SCAN relaxation and search for lower states, in the DFT code, 2 runs (257 to 513 atoms): 374 to 6,156 s each on 32 vCPUs (AMD EPYC, Intel Xeon).", "r²SCAN relaxations and searches for lower states under strain of the perfect supercell, in the DFT code, 5 runs (256 atoms): 213 to 448 s each on 32 vCPUs (AMD EPYC).", "r²SCAN relaxations and searches for lower states under strain, in the DFT code (257 atoms): 2,288 s on 32 vCPUs (AMD EPYC).", "r²SCAN saddle search and search for lower states, in the DFT code, 2 runs (257 to 513 atoms): 4,923 to 9,323 s each on 32 vCPUs (Intel Xeon).", "r²SCAN saddle searches and searches for lower states under strain, in the DFT code (257 atoms): 9,571 s on 32 vCPUs (Intel Xeon).", "HSE06 relaxation and search for lower states of the perfect supercell, in the DFT code (256 atoms): 55 s on one H200.", "HSE06 relaxation and search for lower states, in the DFT code (257 atoms): 2,508 s on 32 vCPUs (Intel Xeon).", "HSE06 saddle search and search for lower states, in the DFT code (257 atoms): 5,319 s on 32 vCPUs (AMD EPYC 9755).", "PBEsol relaxation and search for lower states of the perfect supercell, in the DFT code (256 atoms): 169 s on 16 vCPUs (AMD EPYC).", "PBEsol relaxation and search for lower states, in the DFT code (257 atoms): 391 s on 16 vCPUs (AMD EPYC).", "PBEsol saddle search and search for lower states, in the DFT code (257 atoms): 1,393 s on 16 vCPUs (AMD EPYC 9755).", "r²SCAN relaxation and search for lower states, in the DFT code, in which at least one calculation stopped for want of memory: 722 s on 32 vCPUs (AMD EPYC 9755).", "r²SCAN saddle search and search for lower states, in the DFT code, in which at least one calculation stopped for want of memory (513 atoms): 1,615 s on 32 vCPUs (Intel Xeon)."]}